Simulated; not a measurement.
{"formula": "EuAuSb", "space_group": "P6_3/mmc", "property": "surface energy and work function", "of": {"face": "(1 0 -1 0)", "termination": "Au (out of AuSb), with Sb (out of AuSb) at 1.35 Å and 2 Eu at 2.70 Å beneath it as cut"}, "method": {"name": "r²SCAN+rVV10 on a slab", "program": "dft", "known_error": "In our r²SCAN tests on four faces of Fe and Ni, work functions were 0.25 to 1.0 eV too low, and Fe's mean surface energy matched measurement; other magnets' are untested."}, "notes": ["The slab was started in the crystal's magnetic order, and no other was tried at the face.", "The surface stress is rough: in our test on one face of a metal, it went from 0.8 to 1.9 N/m with the mesh and the thickness.", "The moments are sizes, for each element's outermost atoms, however deep those lie. Each is within a sphere whose radius is about 0.4 of its atom's shortest bond, so a change in that bond at the face changes the value by that alone.", "The cut isn't flat, but goes round some atoms.", "The cut breaks 20.6 Eu–Au (3.41 Å), 10.3 Eu–Sb (3.41 Å) and 5.2 Au–Sb (2.70 Å) bonds per nm², for the two new faces together.", "The slab is bare and stoichiometric. A learned potential (PET-OMat) chose its cut and starting positions, from which r²SCAN+rVV10 relaxed it. A reconstruction may have been missed, and no other thickness was tried.", "The values leave out spin–orbit coupling.", "The remaining notes are on the crystal's structure and ground state.", "r²SCAN can make the volume of a compound of divalent Eu 5% too small."], "caution": "The crystal's structure or ground state is in some doubt; see the notes after the results.", "structure": {"cell": {"a": 4.681, "c": 8.296}, "sites": [["Eu", "2a", 0, 0, 0], ["Au", "2c", "1/3", "2/3", 0.25], ["Sb", "2d", "1/3", "2/3", 0.75]], "relaxed_in": "r²SCAN+rVV10", "starting_structure": "a measured one from the Crystallography Open Database", "slab": {"atoms": 18, "thickness_A": 12.2, "surface_cell": {"a": 4.68, "b": 8.3, "gamma": 90.0}}}, "values": {"surface_energy_J_per_m2": 1.04, "work_function_eV": 3.87, "tensile_surface_stress_averaged_over_directions_N_per_m": -0.6, "outer_atoms_move_out_from_slab_middle_A": {"Au": -0.47}, "moment_within_spheres_of_topmost_atoms_μB": {"Eu": 6.87}, "their_moment_within_spheres_in_the_crystal_μB": {"Eu": 6.89}}, "ground_state": {"method": "r²SCAN+rVV10", "program": "dft", "energy_above_hull_meV_per_atom": 0, "magnetic_order": "ferromagnetic"}, "notes_on_the_results": {"notes": ["Another cut of this face gives 1.11 J/m².", "The remaining notes are on the crystal's structure and ground state.", "r²SCAN puts europium's filled 4f states too high, which often closes a gap, and then makes its magnetic order unreliable. In that functional the crystal's electrons nearly fill whole bands, so the real one may well be a semiconductor.", "Spin–orbit coupling takes the ground state's density of states at the Fermi level from 0.14 to 0.23 per eV per atom.", "r²SCAN+rVV10 can choose the wrong magnetic order in a metal."]}, "run_times": {"this_property": ["The learned potential PET-OMat, first guess at the structure, which DFT may not use (6 atoms): 9 s on 4 vCPUs (AMD EPYC).", "The learned potential PET-OMat, screening and relaxations of candidate slabs, 3 runs (at most 96 atoms): from 25 s (1 face) to 4.3 min (13 faces) on 16 vCPUs, summing to 5.5 min.", "r²SCAN+rVV10 relaxation in a fixed cell, 4 runs (spin-polarised, cell with vacuum): from 2.3 min (18 atoms, 40 k-points, 6 steps) to 4.3 min (24 atoms, 32 k-points, 6 steps) on 16 vCPUs (Intel Xeon), summing to 13 min.", "r²SCAN+rVV10 single point, 7 runs (spin-polarised): from 61 s (6 atoms, 1,344 k-points) to 2.2 min (18 atoms, 84 k-points, cell with vacuum) on 16 vCPUs, summing to 11 min.", "Together these used 7.8 vCPU-hours.", "These runs were for 4 cuts of its faces together."]}}